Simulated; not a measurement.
{"material": "bilayer WS₂ (group 160)", "family": "van der Waals bilayers", "design": {"layer": "WS2 (group 160)"}, "joint": "bilayer WS₂ (group 160)", "method": "Two layers in vacuum, at 0 K, with their atoms and lattice relaxed in r²SCAN+rVV10 (PAW, 500 eV, and 700 eV for the lattice). They are also pressed up to 1.2 Å closer and relaxed again, and the lower minimum is kept. Stiffnesses are those between the layers' centres of mass, with each plane of atoms free to move as a whole, and that for shear is the mean of two directions. The parted layers keep the joint's lattice. Where a crystal has two unlike gaps that alternate, only one is calculated. Band gaps are found on a k-mesh, where any spin–orbit shift is r²SCAN's, and any shift to HSE06 is interpolated from a mesh that may be coarser. Energies and forces have no spin–orbit coupling or dipole correction. No other stacking, magnetic order or charge-density wave is sought.", "check_against_measurements": {"summary": "Against the shear modes of few-layer graphene, hBN and 18 stacks of chalcogenides, measured by Raman scattering or pump and probe, the mean shear stiffness was 38% off in a change between two of them, and it met the check's bar only without Bi₂Te₃ (Zhao et al., 2014), which had been set aside beforehand. It was too low in every case, and by 26 to 62% in the tellurides, among them MnBi₂Te₄ (Bartram et al., 2022), the only magnet or ternary, and one crystal's softer direction was threefold off (Froehlicher et al., 2017). Against breathing modes the normal stiffness was too low in 17 of 20 crystals, and most of its error is from Bi₂Te₃ and MnBi₂Te₄, whose measurements others contradict. The gap was 0.15 Å wider on average than 26 bulk crystals' (Crystallography Open Database), or 0.08 Å without the four whose outermost atoms are pnictogens. The work of separation missed its bar, and at 0.19 J/m² off in a change did no better than predicting none.", "properties": {"shear stiffness": {"bar": "met", "least_change_taken_as_resolved": "40%"}, "normal stiffness": {"bar": "missed, with an error in a change of 76% on all 20 crystals, against a bar of 28%, and 104% for predicting no change", "least_change_taken_as_resolved": "80%"}, "gap between the layers": {"bar": "missed, with an error in a change of 0.33 Å, against a bar of 0.15, and 0.64 for predicting no change", "least_change_taken_as_resolved": "0.35 Å"}}, "failed": {"work of separation": "an error in a change of 0.19 J/m², against a bar of 0.10 and 0.19 for predicting no change"}}, "start": "The layers began as they lie in a measured crystal, of space group 160 (the Crystallography Open Database's entry 9012192; Schutte et al., Journal of Solid State Chemistry, 1987). Their gap began at 3.03 Å. Once relaxed, they were pressed 1.2 Å closer and relaxed again, which led to the same energy, within 0.002 J/m².", "spins": "The calculation has no spin polarisation.", "k_mesh": [20, 20], "values": {"normal_stiffness_GPa_per_nm": 67.6, "breathing_mode_per_cm": 28.4, "breathing_mode_share_of_rigid_motion": 1.0, "shear_stiffness_GPa_per_nm": 23.0, "shear_modes_per_cm": [16.6, 16.6], "gap_between_outermost_nuclei_angstrom": 3.135, "nearest_atoms": "S–S", "nearest_distance_angstrom": 3.63, "work_of_separation_J_per_m2": 0.339, "rigid_pull_angstrom_and_J_per_m2": [[-0.3595, 0.0659], [-0.1795, 0.0135], [0.0005, 0.0], [0.1805, 0.0093], [0.3605, 0.0309], [0.5405, 0.058], [0.7205, 0.0866], [0.9005, 0.1144], [1.0805, 0.1401]], "one_layer_as_it_lies_in_the_joint": {"method": "HSE06 plus r²SCAN's spin–orbit shift", "band_gap_eV": 2.08}, "bilayer": {"method": "HSE06 plus r²SCAN's spin–orbit shift", "band_gap_eV": 1.86}}, "structure_before_relaxing": {"lattice_angstrom": [[3.158, 0.0, 0.0], [-1.579, 2.7349, 0.0], [0.0, 0.0, 25.92]], "symbols": ["W", "S", "S", "W", "S", "S"], "positions_angstrom": [[0.0, 0.0, 9.86], [0.0, 1.823, 8.313], [0.0, 1.823, 11.444], [1.579, 0.912, 16.023], [0.0, 0.0, 14.476], [0.0, 0.0, 17.607]], "layer": [0, 0, 0, 1, 1, 1]}, "structure": {"lattice_angstrom": [[3.1705, 0.0, 0.0], [-1.5853, 2.7457, 0.0], [0.0, 0.0, 25.92]], "symbols": ["W", "S", "S", "W", "S", "S"], "positions_angstrom": [[0.0, 0.0, 9.83], [0.0, 1.83, 8.268], [0.0, 1.83, 11.393], [1.585, 0.915, 16.089], [0.0, 0.0, 14.527], [0.0, 0.0, 17.651]], "layer": [0, 0, 0, 1, 1, 1]}, "run_times": ["r²SCAN+rVV10 relaxation of the lattice in the DFT code, 2 runs (6 atoms): 150 to 206 s each on 4 vCPUs (AMD EPYC).", "r²SCAN+rVV10 relaxation, 3 runs (3 to 6 atoms): 14 to 16 s each on 4 vCPUs (AMD EPYC).", "r²SCAN+rVV10 single points, 6 runs (6 atoms): 57 to 340 s each on 4 vCPUs (AMD EPYC).", "r²SCAN+rVV10 band edges, 4 runs (3 to 6 atoms): 3 to 13 s each on 16 vCPUs (AMD EPYC).", "r²SCAN spin–orbit band edges, 2 runs (3 to 6 atoms): 6 to 21 s each on 16 vCPUs (AMD EPYC).", "HSE06 band edges, 2 runs (3 to 6 atoms): 21 to 25 s each on 16 vCPUs (Intel Xeon)."]}